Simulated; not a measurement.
{"what": "Modifying a surface, as before an etch: added HBr, on bare AlN(10-10)", "coverage": "4 HBr molecules in the cell, which is 4.3 per nm², or 2/3 for each (1×1) cell of the unreconstructed face", "series": "The coverage changes, through 1, 2, 3, 4, 6 and 9 in the cell.", "method": "Plane-wave PAW DFT in our DFT code, with a smooth cutoff centred on 570 eV, a Γ-centred 2×2 mesh, a dipole correction, and Gaussian smearing of 0.02 eV, extrapolated to zero. Slabs and gases were relaxed in r²SCAN+rVV10. RPBE, rev-vdW-DF2 and HSE06 are single points on the r²SCAN+rVV10 structures and lattice, and of those only rev-vdW-DF2 has dispersion. The cell keeps the untreated lattice, so a modified layer can be strained. Energies have no zero-point, thermal or spin–orbit terms, and none is a barrier. Each slab's energy had a search for lower electronic states, spin-polarised ones included (a lighter one in HSE06). Each gas is the lowest of a few shapes, in each functional's own lowest spin, which needn't be the measured ground state.", "starting_surface": "Al₄₈N₄₈, over 92.6 Å². The slab was cut from the bulk crystal, with 4 bilayers and a bare, relaxed back. The lowest 2 are held.", "search": "Basin hopping with short anneals, on the learned potentials PET-MAD-XS and PET-MAD-S (1.6), which have no spin, tried 9,442 structures, with the added atoms on the surface, in its bonds and beneath it. The lowest structures on like materials, at a lower coverage (repeated at other sites) and with other added elements were also tried here, first on a learned potential. The surface's own atoms could move, but none was added or lost. A structure didn't count if a molecule had come off (but for a hydride that hydrogen bonds hold), if two like added atoms had bonded, if one lay among the held atoms, or if it stood over 6 Å above the starting top. DFT calculated 16 of them and relaxed 7, with PET-MAD-S choosing the optimiser's steps. The lowest in this cell needn't be the real surface's form, nor one that it can reach.", "known_errors": "This surface's values haven't been checked against measurements. On elemental metals, r²SCAN+rVV10 overbound 14 measured adatoms by a mean 12% of their bonds (0.41 eV), and RPBE erred by 5%. Against nine measured enthalpies of reactions among main-group gases, the bare electronic energies were off by a mean 2% (0.16 eV) in r²SCAN+rVV10, 8% in RPBE, 5% in rev-vdW-DF2 and 2% in HSE06. Against four of tungsten's fluorides, which also lack spin–orbit coupling, r²SCAN+rVV10 overbound by a mean 7% (0.9 eV). Removal energies haven't been checked against measurements, and aren't etch rates. They can jump by several eV between coverages, with how well the hole heals. Of about 1,600 whose remaining atoms another calculation also reached, a fifth were over 10% lower with the rest in its lowest known form. RPBE's removal energies can be far below the others'. In one test each on Si, TiN and HfO₂, relaxing the slabs in RPBE at its own volume raised them by 1, 5 and 19% (up to 0.65 eV), which closed under a fifth of that difference. A second search, twice as hard and from another seed, ended over 0.05 eV a cell above or below the first in 3 of 78 plain overlayers, and in 33 of 76 rebuilt layers. Those 33 differed by a median 3% of the mean reaction energy (0.04 eV), and four by over 10%. On the same structures and one k-point, VASP differed from our DFT code by a mean 0.7% in both 173 reaction energies (0.01 eV) and 100 removal energies (0.03 eV).", "lowest_structure_in_r²SCAN+rVV10": "The added atoms lie on the surface, and break none of its back bonds. Still whole: 0 of the 4 HBr.", "reaction_energies_eV (negative is downhill)": [{"reaction": "HBr(g) → HBr(surface, split or whole)", "mean_from_the_starting_surface": {"r²SCAN+rVV10": -3.59, "RPBE": -2.87, "rev-vdW-DF2": -3.33, "HSE06": -3.31}, "methods_on_its_sign": "they agree", "mean_from_3_to_4_in_the_cell": {"r²SCAN+rVV10": -3.61, "RPBE": -2.81, "rev-vdW-DF2": -3.34, "HSE06": -3.3}}], "taking_off_an_atom": {"about": "The energy to take one atom of the surface into the gas, alone or with ligands from within 5 Å. PET-MAD-S ranked up to 12 unlike atoms that have enough within that reach, mostly with only their own and the nearest others, and DFT relaxed what the easiest of those left behind. That had no further search, so each value is an upper bound on its reaction's energy in this cell. A lone atom was taken from a modified site. Bonds and moves are net changes, since a like atom can drop into the hole. Only these products were tried.", "from_this_surface": [{"leaves_as": "AlBr₃(g)", "its_unpaired_electrons_in_r²SCAN+rVV10": 0, "energy_eV": {"r²SCAN+rVV10": 7.49, "RPBE": 5.41, "rev-vdW-DF2": 6.95, "HSE06": 6.58}, "methods_on_the_sign": "they agree", "bonds_cut": {"Al–N": 3, "Al–Br": 2}, "net_bonds_gained_by_the_rest": {"Al–N": 1}, "its_ligands": "It had 1 of its 3 ligands, and took 2 from other atoms.", "atoms_tried": 2, "largest_move_of_the_rest_Å": 0.84}, {"leaves_as": "NH₃(g)", "its_unpaired_electrons_in_r²SCAN+rVV10": 0, "energy_eV": {"r²SCAN+rVV10": 6.14, "RPBE": 4.83, "rev-vdW-DF2": 5.7, "HSE06": 5.81}, "methods_on_the_sign": "they agree", "bonds_cut": {"Al–N": 3, "N–H": 2}, "net_bonds_gained_by_the_rest": {"Al–Br": 2, "Al–N": 1}, "its_ligands": "It had 1 of its 3 ligands, and took 2 from other atoms.", "atoms_tried": 2, "largest_move_of_the_rest_Å": 1.08}]}, "the_modified_layer": {"about": "All in r²SCAN+rVV10, as means over each group. For the surface's own atoms, two numbers are the values before and after the modification. Bonds are judged by distance. A back bond joins two of the starting surface's atoms, other than H and terminal groups, and counts as broken once it's 25% longer or another atom has gone into it. ICOHP (more negative for a stronger covalent bond, and not a bond energy) and the bond order ICOBI come from our DFT code's own, still provisional projection, and compare only between bonds of the same elements. Bader's charges are left out where their basins are in doubt. Löwdin's depend on the projection, and show only trends.", "added_atoms": [{"atoms": "4 Br, bonded to 1 Al", "height_over_those_Å": 2.21, "Bader_charge_e": -0.8, "Löwdin_charge_e": -0.25, "Br–Al": {"length_Å": 2.31, "ICOHP_eV": -6.53, "ICOBI": 0.84}}, {"atoms": "4 H, bonded to 1 N", "height_over_those_Å": 0.97, "Bader_charge_e": 0.4, "Löwdin_charge_e": 0.32, "H–N": {"length_Å": 1.026, "ICOHP_eV": -8.49, "ICOBI": 0.82}}], "lowest_and_highest_added_atom_over_the_starting_top_Å": [0.95, 2.27], "mean_distance_to_the_nearest_like_added_atom_Å": {"Br": 3.96, "H": 3.19}, "the_surface's_atoms": [{"atoms": "4 Al, bonded to 1 Br of the added atoms", "rise_Å": 0.26, "Bader_charge_e": [2.43, 2.48], "change_of_Löwdin_charge_e": -0.16, "back_bonds_an_atom": {"before": 3.0, "kept": 3.0}, "kept_back_bonds": {"to": "N", "length_Å": [1.81, 1.883], "ICOHP_eV": [-6.41, -5.39], "ICOBI": [0.776, 0.592]}}, {"atoms": "4 N, bonded to 1 H of the added atoms", "rise_Å": -0.02, "Bader_charge_e": [-2.42, -2.1], "change_of_Löwdin_charge_e": 0.08, "back_bonds_an_atom": {"before": 3.0, "kept": 3.0}, "kept_back_bonds": {"to": "Al", "length_Å": [1.804, 1.881], "ICOHP_eV": [-6.81, -5.51], "ICOBI": [0.797, 0.58]}}], "broken_back_bonds_in_the_cell": 0}, "levels_eV": {"about": "The edges are the highest filled and lowest empty levels on the mesh, from the vacuum over the top face. The whole slab's are often states of its untreated back, so the upper half's take only levels with a third or more of their weight above about the starting slab's middle, and can jump by 1 eV or more as a level crosses that share. They are a thin slab's, which may be surface states, and aren't the bulk's ionisation energy or electron affinity.", "edges": {"r²SCAN+rVV10": {"before": {"whole_slab": [-5.83, -2.68], "upper_half": [-5.83, -2.68]}, "after": {"whole_slab": [-7.28, -4.12], "upper_half": [-7.28, -3.09]}}, "HSE06": {"before": {"whole_slab": [-6.3, -2.43], "upper_half": [-6.3, -2.43]}, "after": {"whole_slab": [-7.84, -3.97], "upper_half": [-7.84, -2.92]}}}, "rise_of_the_vacuum_level_over_the_held_atoms'_potential": {"r²SCAN+rVV10": 1.56, "RPBE": 1.53, "rev-vdW-DF2": 1.4, "HSE06": 1.67}}, "other_structures": {"others_that_r²SCAN+rVV10_relaxed_to_within_0.01_to_0.2_eV_a_cell": 1, "some_with_other_sites_or_bonds (which needn't be the next lowest)": [{"r²SCAN+rVV10_energy_above_this_one_eV_a_cell": 1.27, "added_atoms": "4 H bonded to 1 N; 3 Br bonded to 1 Al; 1 Br bonded to 2 Al. Broken bonds of the surface's own: 1. New ones: 2."}]}, "structure": {"about": "Relaxed in r²SCAN+rVV10, in Cartesian Å, and without its 48 deepest atoms.", "cell": [[10.556, 0.0, 0.0], [-4.685, 8.773, 0.0], [0.0, 0.0, 28.0]], "added": ["Br -2.27 6.64 13.13", "Br 3.57 4.12 13.13", "Br 1.23 8.50 13.13", "Br 0.08 2.24 13.13", "H -0.88 4.85 11.81", "H 4.28 1.97 11.81", "H 1.93 6.36 11.81", "H 1.46 0.47 11.81"], "others": ["Al 0.17 2.91 10.92", "Al 2.96 4.41 10.92", "Al 5.30 0.02 10.92", "Al -2.18 7.30 10.92", "N -0.69 4.59 10.84", "N 4.39 1.66 10.84", "N 2.05 6.05 10.84", "N 1.65 0.20 10.84", "N 7.14 3.11 10.83", "N 4.79 7.50 10.83", "Al 7.97 1.55 10.73", "Al 5.63 5.94 10.73", "N -0.50 7.54 10.07", "N 1.84 3.15 10.07", "Al 8.17 4.37 10.03", "Al 5.52 2.95 10.03", "Al 3.18 7.34 10.03", "Al 5.82 8.75 10.03", "Al 0.38 5.88 10.01", "Al 2.72 1.49 10.01", "N -3.23 6.06 9.99", "N 4.58 4.59 9.99", "N -0.89 1.67 9.99", "N 6.93 0.21 9.99", "Al -0.78 8.05 8.23", "Al 1.56 3.67 8.23", "N 0.67 5.34 8.23", "N 3.01 0.95 8.23", "N -2.06 3.88 8.21", "N 5.74 2.41 8.21", "N 3.39 6.80 8.21", "N -4.40 8.27 8.21", "Al -3.52 6.60 8.19", "Al 4.29 5.13 8.19", "Al -1.17 2.21 8.19", "Al 6.64 0.74 8.19", "Al 6.84 3.66 7.34", "Al 4.50 8.05 7.34", "Al -0.98 5.13 7.33", "Al 4.10 2.21 7.33", "Al 1.76 6.59 7.33", "Al 1.36 0.74 7.33", "N -1.86 6.81 7.33", "N 0.48 2.42 7.33", "N 3.20 3.87 7.33", "N 0.85 8.26 7.33", "N 5.95 5.34 7.32", "N 8.29 0.95 7.32"]}, "run_times": ["r²SCAN+rVV10 relaxation of the starting surface in our DFT code, with other functionals' single points (96 atoms): 544 s on 16 vCPUs (Intel Xeon).", "r²SCAN+rVV10 relaxations of a gas in our DFT code, with other functionals' single points, 3 runs (2 to 4 atoms): 55 to 320 s each on 8 vCPUs (AMD EPYC).", "relaxations with the treatment undone, on the learned potential PET-MAD-S (1.6): 24 s on 16 vCPUs (Intel Xeon).", "HSE06 single points in our DFT code, from r²SCAN+rVV10's states (96 atoms): 525 s on 32 vCPUs (AMD EPYC 9755).", "basin hopping on the learned potentials PET-MAD-XS and PET-MAD-S (1.6), 2 runs (104 atoms): 1,631 to 1,873 s each on 16 vCPUs (AMD EPYC, Intel Xeon).", "r²SCAN+rVV10 relaxations of a coverage's candidates in our DFT code, with other functionals' single points (104 atoms): 2,012 s on 16 vCPUs (Intel Xeon).", "relaxations with a learned potential, and not DFT, 3 runs (104 atoms): 1 s each on one shared H100.", "r²SCAN+rVV10 relaxations of the surfaces that products leave behind, in our DFT code, with other functionals' single points (100 atoms): 600 s on 16 vCPUs (AMD EPYC).", "HSE06 single points in our DFT code, from r²SCAN+rVV10's states (104 atoms): 48 s on one H100."]}